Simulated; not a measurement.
{"step": "Al(CH3)2Cl* → Al(CH3)Cl* + CH3*", "covered_by": "Ni*, 21 in the cell, or 22.4 a nm²", "face": "NiAl(110)", "about": "Part of a network of reactions for the thermal atomic layer deposition of NiAl on itself. The slab was cut from the crystal at rev-vdW-DF2's lattice (a = 2.881 Å), and is 6.2 Å thick, with its lowest 50% of atoms held and Al and Ni outermost. In rev-vdW-DF2 it had the lowest surface energy of 8 endings of 5 low-index faces that aren't polar, each in its smallest cell, at chemical potentials midway between those of the film's equilibria with its two neighbouring solids. In rev-vdW-DF2's tests of this slab with Cl, CO and an adatom, a finer k-mesh than the energies' moved an energy of adsorption by up to 0.02 eV (1.2%), a wider cell (where the site was the same) by 0.01 eV (1.1%), and more held layers by 0.04 eV (2.9%), where the percentages are of those energies' mean size.", "method": "Plane-wave PAW DFT in our DFT code. rev-vdW-DF2 made the structures and vibrations, from starts that learned potentials proposed, and r²SCAN+rVV10, optB88-vdW and RPBE are single points on those structures. optB88-vdW is close kin to rev-vdW-DF2, so their agreement shows little. RPBE has no dispersion, so it binds large fragments too weakly, to the slab and to each other. A star marks what is adsorbed. Energies are electronic, with no zero-point energy unless they say so. PET-MAD ran with D3 dispersion. The slab is Al32Ni32, with its lowest 32 atoms held, in a cell of 0.94 nm² by 25 Å, with a dipole correction. Its k-mesh is 2×2 shifted for structures and 3×3 for energies, which are extrapolated from a Gaussian smearing of 0.2 eV. Each energy had a search for lower electronic states. rev-vdW-DF2's also tested for a magnet, and the other methods have spin only where it found one. But r²SCAN+rVV10, which favours magnets, was tried with spin on this layer in any case. In a bond or a structure the slab's atoms are marked (s) and the layer's (l), and z is from the slab's highest atom under the layer alone. Atoms count as bonded within 1.22 times the sum of their covalent radii plus 0.1 Å, and hollows of different stacking aren't told apart. Wavenumbers are with the slab held still, so by the reduced mass the stretch of a bond to one of its atoms is too low, by up to about half where that atom is much the lighter. The layer is held still too, so the stretch of a heavy atom's bond to one of its light atoms can be several times too low. The layer serves as the surface. Its atoms stay near their places in the lowest arrangement found in which all touch the slab, and none of the slab's moves by over about 1.8 Å. Each energy is taken against that layer alone. Whatever the equation names is added to the whole layer. Whether such a layer would form, or last at a process's temperature, isn't tested here. Each reactant and product is at its lowest found, in a cell of its own with the whole layer.", "the_layer_alone_in_rev-vdW-DF2": {"copies_by_their_bonds": {"Ni to 1 Al and 1 Ni": 8, "Ni to 2 Al and 1 Ni": 6, "Ni to 1 Al": 4, "Ni to 2 Al and 2 Ni": 2, "Ni to 1 Ni": 1}, "contacts_of_bonding_length_between_copies": {"Ni–Ni": 63}}, "search": "The learned potential PET-MAD began 18 scans and 40 guesses with the bonds half made, and refined the lowest. DFT tried 2 of its lowest paths, and a lower one may exist. Moves between sites are taken to be faster than the step.", "known_errors": ["Against 15 barriers of small molecules on Ru, Rh, Ir and NiAl, derived from measurements (three are those of functionals that match molecular beams, one of them RPBE), the mean absolute error was 0.41 eV (46% of the mean size) in rev-vdW-DF2, 0.50 (55%) in r²SCAN+rVV10, 0.35 (39%) in optB88-vdW and 0.16 (18%) in RPBE. On average rev-vdW-DF2 put the 7 from the gas 0.56 eV (77%) too low, the 5 splittings on the surface 0.29 eV (31%) too low and the 3 recombinations 0.28 eV (22%) too high. In rev-vdW-DF2, 29 differences between them of over 0.2 eV (0.87 on average) were 58% off, and 86% had the right sign. So rev-vdW-DF2 missed our pass mark (0.2 eV and 25%, with differences under 50% off and 85% right in sign). RPBE met it. Trends between faces are barely tested. No measured case had a halogen, a precursor or a large ligand, or was on Mo or a silicide.", "In all 26 whole reactions that were checked against tabulated enthalpies (of metal halides, carbonyls and RuO₄), all four methods put the way from the gaseous precursor to the film too far uphill, by a mean 1.6 to 1.9 eV a molecule (47% to 57% of the mean size). Their spread doesn't show this error, and how it's shared among the steps is unknown.", "That check is of clean faces. Among spectators only two values were checked, water's binding among O on Ru and CO's barrier to burning among O on Rh (with 0.44 of a layer, against the measured 0.5), and the mean absolute error was 0.18 eV (20% of the mean size) in rev-vdW-DF2, 0.33 (37%) in r²SCAN+rVV10, 0.18 (21%) in optB88-vdW and 0.27 (30%) in RPBE. These are too few for a pass.", "A lower arrangement may exist. A fragment that is no step's reactant has seldom had such a start.", "Of 161 random states and tops on covered faces, a search twice as long from another seed found one lower by over 0.1 eV for 29 (18%), by 1.12 eV at most, and only a higher one for 25. It found one for 1 of the 2 that had none.", "In 14 random cases with no spin in the narrower cells, VASP's r²SCAN+rVV10 gave the saddles' heights over their two ends within 0.008 eV of this program's on average (1.0% of their mean size), and 0.04 eV at worst."], "outcome": "The top is a saddle that was converged on DFT's forces, with a negative curvature along its mode. DFT relaxations from its two sides gave the structures before and after it. Those could stop at 0.05 eV/Å, so either may be a shelf and no true minimum.", "top_above_the_reactants_eV": {"covered": {"rev-vdW-DF2": 0.11, "r²SCAN+rVV10": 0.11, "optB88-vdW": 0.25, "RPBE": 0.76, "range": "0.65 eV, 211% of their mean size (0.14 eV without RPBE)"}, "clean": {"rev-vdW-DF2": 0.27, "r²SCAN+rVV10": 0.26, "optB88-vdW": 0.29, "RPBE": 0.32}}, "top_above_the_free_molecule_eV": {"covered": {"rev-vdW-DF2": -2.22, "r²SCAN+rVV10": -2.58, "optB88-vdW": -2.22, "RPBE": -1.21, "range": "1.37 eV, 67% of their mean size (0.36 eV without RPBE)", "signs": "agree"}, "clean": {"rev-vdW-DF2": -0.89, "r²SCAN+rVV10": -1.02, "optB88-vdW": -0.92, "RPBE": 0.06}}, "rise_of_the_top_from_the_clean_face_eV": {"rev-vdW-DF2": -1.34, "r²SCAN+rVV10": -1.56, "optB88-vdW": -1.3, "RPBE": -1.27, "range": "0.29 eV, 21% of their mean size (0.26 eV without RPBE)", "signs": "agree"}, "rates": {"about": "By transition-state theory, at kT/h over the highest in free energy of the top and the two sides, with no tunnelling, diffusion or count of equivalent paths. Where two fragments meet, a constant is per site, and is to be multiplied by both coverages. The adsorbate's atoms vibrate harmonically on a rigid slab, with imaginary modes and those under 50 cm⁻¹ raised to that, which understates the entropy of what is loosely bound. They leave out the layer's own vibrations and the entropy of its arrangements. The products apart have no energy here, so no rise to them is counted.", "°C": [200, 300, 400], "forward": {"rev-vdW-DF2_zero_point_change_to_the_top_eV": -0.01, "rev-vdW-DF2_prefactor_over_the_top_at_300_°C_per_s": "4.8e+12", "log10_rate_constant_per_s": {"rev-vdW-DF2": [11.7, 11.9, 12.0], "r²SCAN+rVV10": [11.6, 11.8, 11.9], "optB88-vdW": [10.2, 10.6, 10.9], "RPBE": [4.8, 6.2, 7.1], "range": [6.9, 5.7, 4.9], "range_without_RPBE": [1.5, 1.3, 1.1]}}, "from_the_gas": {"about": "Of an ideal gas that is trapped at every collision, and then either leaves or takes this step, on 15 sites a nm².", "collisions_per_site_and_s_at_10_Pa": [8400.0, 7600.0, 7000.0], "log10_chance_per_collision": {"rev-vdW-DF2": [0.0, 0.0, 0.0], "r²SCAN+rVV10": [0.0, 0.0, 0.0], "optB88-vdW": [0.0, 0.0, 0.0], "RPBE": [0.0, 0.0, 0.0], "range": [0.0, 0.0, 0.0], "range_without_RPBE": [0.0, 0.0, 0.0]}}}, "in_rev-vdW-DF2": {"apart": {"Al(CH3)2Cl*": "Al to 5 Ni; C to 1 Ni (×2); Cl to 1 Ni", "CH3*": "C to 2 Ni"}, "along_the_path": {"before": {"eV_against_the_top_on_the_structures_mesh": -0.07, "parting_Al1–C2_Å": 2.29, "bonded": "Al to 5 Ni; C to 1 Ni (×2); Cl to 1 Ni"}, "top": {"eV_against_the_top_on_the_structures_mesh": 0.0, "parting_Al1–C2_Å": 2.85, "bonded": "Al to 6 Ni; C to 1 Ni (×2); Cl to 1 Ni"}, "after": {"eV_against_the_top_on_the_structures_mesh": -0.23, "parting_Al1–C2_Å": 3.62, "bonded": "Al to 6 Ni; C to 2 Ni; C to 1 Ni; Cl to 1 Ni"}}, "at_the_top": {"bonds_to_the_slab_Å": {"Al1–Ni(l)": [2.46, 2.48, 2.5, 2.51, 2.52, 2.95], "C2–Ni(l)": [1.94], "C6–Ni(l)": [2.21], "Cl10–Ni(l)": [2.27]}, "own_bonds_Å": {"Al1–C6": 2.04, "Al1–Cl10": 2.27}, "bader_charge_e": 0.53, "bader_charges_e": {"Al1": 2.08, "C2": -0.24, "C6": -0.7, "Cl10": -0.7}, "work_function_eV": {"the_layer_alone": 5.3, "with_it": 4.76}, "wavenumbers_cm-1": "79i 61 76 88 107 125 162 170 192 218 244 363 453 524 576 608 648 660 1141 1214 1315 1366 1385 1394 2689 2885 2937 2941 2995 3017", "moment_of_the_cell_μB": {"the_layer_alone": 1.29, "with_it": 0}, "structure_Å": "Al1 0.00 0.00 3.53; C2 -0.96 2.46 4.59; H3 -0.13 2.02 5.17; H4 -0.91 3.55 4.75; H5 -1.92 2.10 4.98; C6 -1.11 -1.22 4.72; H7 -1.68 -0.48 5.30; H8 -1.90 -1.97 4.45; H9 -0.40 -1.74 5.38; Cl10 2.01 0.07 4.58; Ni(l) 0.96 0.97 1.42; Ni(l) 2.74 -0.30 2.46; Ni(l) 0.66 -1.32 1.52; Ni(l) -0.81 2.20 2.67; Ni(l) -1.22 0.24 1.40; Ni(l) -1.36 -1.93 2.65"}}, "doubts": ["Some of these results are doubtful; see the notes after them."], "notes_on_the_results": {"doubts": ["Al(CH3)2Cl* moves distant atoms of the slab or the layer by up to 0.49 Å, so its energy may include a change of the face itself.", "Al(CH3)2Cl* has a moment in r²SCAN+rVV10 that differs from rev-vdW-DF2's by over 2 μB, so that energy may include the slab's own magnetism.", "Al(CH3)2Cl* had the program's warning on its electronic state: unconfirmed state.", "CH3* moves an atom of the slab or the layer by 1.24 Å, so it doesn't simply lie on the face as that was cut.", "CH3* has a moment in r²SCAN+rVV10 that differs from rev-vdW-DF2's by over 2 μB, so that energy may include the slab's own magnetism.", "CH3* had the program's warning on its electronic state: unconfirmed state.", "The top moves an atom of the slab or the layer by 0.85 Å, so it doesn't simply lie on the face as that was cut.", "The top has a moment in r²SCAN+rVV10 that differs from rev-vdW-DF2's by over 2 μB, so that energy may include the slab's own magnetism.", "The layer alone has a moment in r²SCAN+rVV10 and RPBE that differs from rev-vdW-DF2's by over 2 μB, so that energy may include the slab's own magnetism.", "The layer alone had the program's warning on its electronic state: unconfirmed state."]}, "run_times": ["a search for a fragment's layers with the learned potential PET-MAD (86 atoms): 1,406 s on 16 vCPUs (AMD EPYC).", "anneals by molecular dynamics, and relaxations with a learned potential, and not DFT (85 atoms): 86 s on one shared H100.", "relaxations with a learned potential, and not DFT (85 atoms): 1 s on one shared H100.", "rev-vdW-DF2 relaxation of a slab in our DFT code, 5 runs (85 atoms): 142 to 293 s each on 16 vCPUs (AMD EPYC, Intel Xeon).", "rev-vdW-DF2 single point on a slab in our DFT code, with a search for lower electronic states, 4 runs (85 to 95 atoms): 182 to 466 s each on 16 vCPUs (AMD EPYC, Intel Xeon).", "a search for a fragment's poses with the learned potential PET-MAD (95 atoms): 1,203 s on 16 vCPUs (AMD EPYC).", "a search for a step's saddles with the learned potential PET-MAD (95 atoms): 979 s on 16 vCPUs (AMD EPYC).", "rev-vdW-DF2 search for a saddle and its ends in our DFT code, with the learned potential PET-MAD choosing the steps (95 atoms): 760 s on 16 vCPUs (Intel Xeon).", "r²SCAN+rVV10 single point on a slab in our DFT code, with a search for lower electronic states, 3 runs (85 to 95 atoms): 208 to 1,963 s each on 16 vCPUs (Intel Xeon).", "optB88-vdW single point on a slab in our DFT code, with a search for lower electronic states, 2 runs (85 to 95 atoms): 51 to 643 s each on 16 vCPUs (AMD EPYC).", "RPBE single point on a slab in our DFT code, with a search for lower electronic states, 2 runs (85 to 95 atoms): 35 to 316 s each on 16 vCPUs (AMD EPYC).", "rev-vdW-DF2 force constants of an adsorbate by finite differences in our DFT code, 2 runs (95 atoms): 369 to 579 s each on 16 vCPUs (AMD EPYC, Intel Xeon)."]}